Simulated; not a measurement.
{"formula": "NiMnI6", "space_group": "C2/m", "property": "relaxed structure and formation energy", "method": {"name": "r²SCAN+U+rVV10 (U = 2.4 eV on Ni and 1.7 eV on Mn)", "program": "dft", "known_error": "On oxides and halides with a U in our tests, it missed measured formation enthalpies by 0.03 eV per atom and volumes by 2% on average. Its competing phases and elements may have used any of our builds. Put on one zero, their energies agreed within 0.13 meV per atom in nine of ten, but about one magnetic run in fifty ended in another state."}, "notes": ["The values with spin–orbit coupling rest on a further run, with no atom moved and the spins started along c. All the others leave it out.", "The hull is built from a list of measured and predicted phases of these elements, in the same method. Most of those were relaxed by a learned potential and then loosely by DFT, which in a few left the potential's cell as it was.", "The energies of the metals with a U, and of O₂, F₂ and Cl₂, each have a shift that is fitted to measured formation enthalpies.", "The states at the Fermi level are averaged over about 0.1 eV.", "A label such as I1 counts that element's sites, in the structure's order.", "The formation energy is relative to Ni's fitted energy, Mn's fitted energy and solid I₂.", "Our list of phases has no other structure of this formula, so none was compared.", "r²SCAN+U+rVV10 can choose the wrong magnetic order, or give one to a crystal that really has none."], "caution": "Some of these results are doubtful; see the notes after them.", "values": {"formation_energy_eV_per_atom": -0.275, "energy_above_hull_meV_per_atom": 149, "band_gap_eV": 0.0, "states_at_fermi_level_per_eV_per_atom": 0.51, "unenhanced_sommerfeld_coefficient_mJ_per_K2_per_mol_of_atoms": 1.2, "density_g_per_cm3": 5.43, "volume_Å3_per_atom": 33.45, "magnetic_order": "ferrimagnetic", "kind_of_order_is_decided_in_this_method": true, "net_moment_μB_per_formula_unit": 2.38, "formation_energy_with_spin_orbit_eV_per_atom": -0.283, "band_gap_with_spin_orbit_eV": 0.0, "states_at_fermi_level_with_spin_orbit_per_eV_per_atom": 0.54, "dimensions_of_bonding": 2, "is_polar": false, "nearest_neighbours_Å": {"Ni–I": 2.67, "Mn–I": 2.69}, "neighbours": {"Ni": "6 I (4 at 2.67 and 2 at 2.91 Å) [NiI₆ octahedron, angles 86 to 94°]", "Mn": "6 I (4 at 2.69 and 2 at 3.07 Å) [MnI₆ octahedron, uneven bonds]", "I1": "1 Ni at 2.91 Å and 1 Mn at 3.07 Å (Ni–I–Mn 179°)", "I2": "1 Ni at 2.67 Å and 1 Mn at 2.69 Å (Ni–I–Mn 87°)"}, "shortest_distances_of_other_pairs_Å": {"Ni–Mn": 3.69}, "lowest_mixture_of_other_formulas": [{"formula": "MnI2", "space_group": "P-3m1", "share_of_atoms": 0.375, "formation_energy_eV_per_atom": -0.848, "structure_is_from": "the Materials Project"}, {"formula": "NiI2", "space_group": "R-3m", "share_of_atoms": 0.375, "formation_energy_eV_per_atom": -0.283, "structure_is_from": "the Materials Project"}, {"formula": "I2", "share_of_atoms": 0.25}], "energy_above_that_mixture_meV_per_atom": 149}, "structure": {"cell": {"a": 7.035, "b": 12.114, "c": 7.027, "beta": 116.65}, "sites": [["Ni", "2a", 0, 0, 0], ["Mn", "2d", 0, 0.5, 0.5], ["I", "4i", 0.2407, 0, 0.7544], ["I", "8j", 0.249, 0.1607, 0.2465]], "relaxed_in": "r²SCAN+U+rVV10 (U = 2.4 eV on Ni and 1.7 eV on Mn)", "before_relaxation": {"source": "a calculated one from the Alexandria database", "space_group": "C2/m", "cell": {"a": 7.198, "b": 12.384, "c": 7.21, "beta": 115.61}, "sites": [["Ni", "2a", 0, 0, 0], ["Mn", "2d", 0, 0.5, 0.5], ["I", "4i", 0.2807, 0, 0.7228], ["I", "8j", 0.226, 0.1463, 0.2294]]}}, "notes_on_the_results": {"notes": ["DFT reaches this structure both by itself and after a learned potential has taken the relaxation's first steps. No distortion of lower symmetry was looked for, except any that an order of spins or orbitals brings, so the crystal may be unstable against one.", "The crystal's relaxation moved far from the starting structure.", "Through its 6 I, Ni shares edges with 2 Mn, and corners with 2 Mn. Through its 6 I, Mn shares edges with 2 Ni, and corners with 2 Ni.", "The strongest bonds, judged by their lengths, form layers, and the shortest contact between those is I–I at 4.09 Å.", "Occupations of the d shells' natural orbitals, out of 1 for each spin, with U = 1.7 eV on Mn and 2.4 eV on Ni: Ni, majority 1.00 × 4, 0.98 and minority 1.00, 0.99 × 2, 0.32, 0.23; Mn, majority 1.00 × 3, 0.99, 0.87 and minority 0.22, 0.12, 0.04 × 3.", "The electrons with a U may settle in several states, and this is the lowest that a search found in this cell.", "The crystal comes out as a metal with its U, which suits insulators: a U favours moments, and an order of charges or orbitals that would open a gap can be missed."]}, "run_times": {"relaxation_and_ground_state": ["The learned potential PET-OMat, first guess at the structure, which DFT may not use (8 atoms): 8 s on 4 vCPUs (AMD EPYC).", "r²SCAN+U+rVV10 single point, 7 runs (8 atoms, spin-polarised): from 17 s (3×3×3 k-mesh, light settings) to 34 s (32 k-points) on 4 vCPUs (Intel Xeon), summing to 3.3 min.", "r²SCAN+U+rVV10 single point, 16 runs (spin-polarised, light settings): from 11 s (8 atoms, 5×5×5 k-mesh) to 1.9 min (32 atoms, 48 k-points) on 16 vCPUs, summing to 7.4 min.", "r²SCAN+U+rVV10 search for the lowest filling of the orbitals, 3 runs (8 atoms, 8 k-points, spin-polarised, light settings): 41 s to 5.1 min each on 4 vCPUs (Intel Xeon), summing to 9.8 min.", "r²SCAN+U+rVV10 relaxation, 5 runs (spin-polarised): from 22 s (8 atoms, 63 k-points, 7 steps) to 4.9 min (8 atoms, 150 k-points, 13 steps) on 16 vCPUs (Intel Xeon), summing to 10 min.", "r²SCAN+U+rVV10 single point (8 atoms, 32 k-points, spin-polarised): 7.4 min on 4 vCPUs (Intel Xeon).", "r²SCAN+U+rVV10 single point with band energies (8 atoms, 336 k-points, bands at 222 k-points, spin-polarised): 60 s on 16 vCPUs (Intel Xeon).", "r²SCAN+U+rVV10 single point with density of states (8 atoms, 4×4×4 k-mesh, 8×8×8 k-mesh for the density of states, spin-polarised): 13 s on 16 vCPUs (Intel Xeon).", "r²SCAN+U+rVV10+SOC single point with density of states (8 atoms, 4×4×4 k-mesh, 8×8×8 k-mesh for the density of states): 2.2 min on 16 vCPUs (Intel Xeon).", "Together these used 7.0 vCPU-hours."]}}